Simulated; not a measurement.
{"defect": "a vacancy of O", "passivant": "2 F", "place": "0.8 Å into the amorphous Al₂O₃ from interface 1, the Si face, (0001), of 4H-SiC under Al₂O₃", "stack": "Al₂O₃ on 4H-SiC(0001)", "series": ["the passivants of one O vacancy (at O156, a vacancy of O) in a stack of Al₂O₃ on 4H-SiC(0001), by the passivant"], "model": "The clean cell has 285 atoms and is 11.1 × 11.1 Å in the plane. It repeats 12 Å of 4H-SiC and 12 Å of amorphous Al₂O₃, with no vacuum. The cell is a periodic stack of 12 Å of 4H-SiC(0001), at its own r²SCAN lattice in the plane, and 12 Å of amorphous Al₂O₃, of about 3.1 g/cm³. The channel's two faces have 13 Si–O, 7 C–Al, 6 C–O, 2 C–H and 2 Si–H bonds. The film has just enough oxygen to close every shell. The learned potentials NEP89 and PET-MAD melted the film and cooled it over about 90 ps, with restraints that kept the faces' chosen bonds, the layers and a small dipole, and kept it from crystallising. It was chosen from several such quenches for a clean gap and a weak field in the channel, in r²SCAN. r²SCAN made and undid 12 defects in it, to let it settle, and relaxed its atoms and its period. A real interface has many local structures, and this is only one model. The disorder of so small a cell leaves a built-in field of about 0.9 V/nm in the film, in HSE06, which shifts its levels with depth.", "method": "Plane-wave PAW DFT in our DFT code, with waves that fade out about a cutoff of 510 eV and end at 561, the one k-point (¼, ¼, ¼) and 0.01 eV of Gaussian smearing. The meta-GGA r²SCAN and the screened hybrid HSE06 each relaxed all the atoms, at a fixed lattice. The learned potential PET-MAD, which knows no charge, relaxed 46 starts of the bare defect and 102 with the passivant, and proposed their forms. Rough neutral single points, and then the relaxed states' orbitals, suggested which charges could be stable with the Fermi level between about -1.6 and 3.7 eV on HSE06's scale below. No charge past ±4 was tried, nor past ±2 in a cell that differs from the clean one only by an O atom or an added H. r²SCAN relaxed the likeliest forms, and any that were built by rule, with the charge +2, +1 or 0 when bare and 0 with the passivant. In each charge that the bare defect or the passivated one held, it also relaxed any new form among the lowest two that another learned potential found from those forms and 32 or more distortions. For the bare and the passivated defect that search had two rounds, whose starts and forms are counted together, repeats included. The second had more and other distortions, and handed up to twice as many forms to r²SCAN. HSE06 relaxed the lowest of them, and further starts. Each charge's lowest state was then solved again with a free spin and a search for lower electronic states. A charge counts only if it stays at the defect, and its periodic images are removed by this study's own solution of Komsa and Pasquarello's model for layered dielectrics. The single points are only of the charges that HSE06 holds. So small a cell can't show a shallow level. A layer's band edges are calculated apart, in the same functional on a k-mesh, and lined up by the potential at its inner atoms. They are the bulk material's, and lack a thin layer's confinement, though a monolayer's are those of the lone sheet. A crystal's have r²SCAN's shift from spin–orbit coupling, which nothing else has, and a glass's lie in the tails of its bands. No energy has vibrations or temperature.", "known_errors": "Against 10 measured activation energies of H₂'s reaction with dangling bonds and of the H's loss, with zero-point terms, HSE06 was 0.35 eV off on average (16% of their size). That missed our marks, but beat predicting no change between like cases. The others' mean misses were: HISS 0.36 eV (17%), r²SCAN 0.39 eV (18%). At the Si and Ge of a channel, its barriers counted from H₂ in the gas were on average 0.33 eV too low (21%), and its energies to free an H atom 0.48 eV too high (18%). Some of the measured barriers count from H₂ dissolved in the oxide, which could move that first error by 0.1 eV (6%) either way. Those are all in Si, SiGe, SiC or SiO₂, and no other material's, passivant's or step's energy was checked. r²SCAN's anharmonic X–H stretches were on average 2.6% from 12 measured ones, some of them on free surfaces. That failed our check, as it did no better between like cases than predicting no change. Against 10 measured levels of dangling bonds at Si and SiC under SiO₂, HSE06 was 0.58 eV off on average (28% of the gap). That failed our check, as it did no better between like cases than predicting no change. On Si its +1/0 levels were on average 0.31 eV too low (28%), and its 0/−1 levels 0.13 eV too high (12%). On SiC those of a C adatom over a second-layer C, which may not be the measured centre, were 2.01 eV too high (62%). On the hollow site, which was tried afterwards, its +1/0 level was 0.43 eV too low (13%), and its 0/−1 level 0.92 eV too high (28%). Against 46 measured levels of main-group defects in bulk crystals, placed in the middle of such stacks' channels, HSE06 gave a value for 43, and was 0.13 eV off on average (7% of the gap). That missed our marks, but beat predicting no change between like cases. Against 24 measured levels of transition metals placed likewise, HSE06 was 0.18 eV off on average (13% of the gap). That passed our check. Against 9 measured levels in insulators, which are less surely assigned, HSE06 gave a value for 7, and was 0.54 eV off on average (8% of the insulator's calculated gap), mostly too low. That missed our marks, but beat predicting no change between like cases. Against 36 measured valence offsets at insulators, HSE06 was 0.73 eV off on average (36% of their size), mostly too low. That missed our marks, but beat predicting no change between like cases. HSE06's isotropic hyperfine couplings were a median of 22% from 9 measured ones. That missed our marks, but beat predicting no change between like cases. This stack's HSE06 barrier for holes from 4H-SiC into amorphous Al₂O₃, at its (0001) face, is 0.25 eV (14%) under one laboratory's measurement. This stack's HSE06 barrier for electrons from 4H-SiC into amorphous Al₂O₃, at its (0001) face, is 0.89 eV (57%) under one laboratory's measurement. A 4×4 k-mesh moved r²SCAN's formation energies of seven defects by up to 0.03 eV (about 1%) in a stack on Si that is 12 Å wide, and a Si vacancy's by 0.18 eV (about 5%) in one of 11 Å. The search for forms had one round unless the method says two, and it can miss a lower one, above all in a glass. After one round, a harder search put some charge over 0.1 eV lower in r²SCAN in 18 of 70 random defects, by 0.55 eV on average (19% of those formation energies) and up to 1.3. After two, a third round did so in 8 of 50 others, by 0.47 eV on average (23% of those formation energies) and up to 1.0. A state with fewer than two unpaired electrons had our DFT code's light search for lower electronic states, and its standard one lowered none of 180 such states. In 139 defects, VASP's r²SCAN levels on the same structures differed by 0.02 eV on average (0.8% of the first layer's HSE06 gap). In 73 cases drawn at random, a wider search from another seed found a passivated form over 0.1 eV lower in r²SCAN for 21, by up to 3.44 eV (74% of its binding energy). In 69 cases, VASP's r²SCAN binding energy on the same structures differed by 0.03 eV on average (0.5%).", "notes": ["The lone interstitial: In HSE06's charge −1 it brings the new bonds Al222–F286 and Al263–F286.", "Bare: In HSE06 these atoms have left their sites in the clean stack, by up to 1.7 Å: in charge 0, Al197. The energies and levels of such a charge include that rearrangement.", "Bare: No vacancy was annealed. An ionic glass can close up around an ionised one, so charge +2 may reach lower forms, which would raise its levels. In two bulk cells of amorphous IGZO, anneals gained 0.5 to 0.9 eV, though much of that may have been the glass's own ageing.", "Bare: The defect may have further levels in its own layer's wider gap, since a charge whose orbital lies in the bands of 4H-SiC can't be kept on it here.", "With the passivant: In HSE06 these atoms have left their sites in the clean stack, by up to 1.9 Å: in charge 0, Al197. The energies and levels of such a charge include that rearrangement.", "With the passivant: No other charge was run, as no form had an orbital at the defect that could take one in that range. This cell can't show a shallow level.", "With the passivant: The defect may have further levels in its own layer's wider gap, since a charge whose orbital lies in the bands of 4H-SiC can't be kept on it here."], "conventions": "Edges, levels and orbitals count from each functional's own valence edge of 4H-SiC, where that layer comes nearest to the bare defect, though a lone interstitial inside that layer counts from the edge at its own place. A built-in field makes that edge vary with depth, which moves any energy that changes the charge. A binding energy is what it takes to remove the passivant, and a reaction energy is negative where passivation gives energy off. An energy at an edge or at mid-gap has the Fermi level there in 4H-SiC, and each defect in its lowest held charge. Atoms keep their numbers in the clean stack, added ones follow those, and z runs across the layers. Each near atom is at its periodic image nearest the defect, so a bond may cross the cell's edge. An IAO charge is an atom's charge in our DFT code's intrinsic atomic orbitals.", "band_edges_eV": {"HSE06": {"4H-SiC": {"valence": 0.0, "conduction": 3.13}, "amorphous Al₂O₃": {"valence": -1.69, "conduction": 3.75}}, "HISS": {"4H-SiC": {"valence": 0.0, "conduction": 3.67}, "amorphous Al₂O₃": {"valence": -2.01, "conduction": 4.5}}, "TASK": {"4H-SiC": {"valence": 0.0, "conduction": 2.96}, "amorphous Al₂O₃": {"valence": -1.47, "conduction": 4.65}}, "r²SCAN": {"4H-SiC": {"valence": 0.0, "conduction": 2.6}, "amorphous Al₂O₃": {"valence": -1.29, "conduction": 3.08}}, "G₀W₀ from HSE06, in the bulk crystal, on HSE06's scale, with no like correction to the defect's levels": {"known_error": "G₀W₀'s edges aren't shown to be better than the hybrids'. It has no vertex terms or vibrations, its gap of Si is 1.41 eV, or 26% over the 1.12 measured at room temperature, and a start from r²SCAN made seven crystals' gaps 6 to 15% narrower.", "4H-SiC": {"valence": -0.68, "conduction": 3.01}}}, "binding_energy_eV": {"against 2 free F atoms": {"with both in charge 0": {"HSE06": 10.74, "HISS": 11.23, "r²SCAN": 11.29}, "at the valence edge": {"HSE06": 8.49, "HISS": 8.25, "r²SCAN": 9.95}, "at mid-gap": {"HSE06": 10.74, "HISS": 11.23, "r²SCAN": 11.29}, "at the conduction edge": {"HSE06": 10.74, "HISS": 11.23, "r²SCAN": 11.29}}, "against 2 separate atoms of interstitial F, as found at one place 2.8 Å into the amorphous Al₂O₃": {"at the valence edge, where HSE06 gives that the charge −1": {"HSE06": 2.77, "r²SCAN": 2.79}, "at mid-gap, where HSE06 gives that the charge −1": {"HSE06": 1.89, "r²SCAN": 1.52}, "at the conduction edge, where HSE06 gives that the charge −1": {"HSE06": -1.24, "r²SCAN": -1.08}}}, "reaction_energy_at_mid-gap_eV": {"exchanging atoms with F₂ molecules": {"HSE06": -9.19, "HISS": -9.93, "r²SCAN": -9.58}, "from 2 HF, giving off H₂": {"HSE06": -3.38, "HISS": -3.85, "r²SCAN": -3.94}}, "effect on the gap of 4H-SiC": {"bare, it has a deep level in the gap; with the passivant, it is neutral across the gap": ["HSE06", "HISS", "r²SCAN"]}, "lowest_held_charges_as_the_Fermi_level_rises_through_that_gap": {"bare": {"HSE06": ["+2", "0"], "HISS": ["+2", "0"], "TASK": ["+2", "+1", "0"], "r²SCAN": ["+2", "+1", "0"]}, "passivated": {"HSE06": ["0"], "HISS": ["0"], "r²SCAN": ["0"]}}, "charge_transition_levels_eV": {"bare": {"+2/+1, which are never the lowest together in HSE06": {"HSE06": 1.21, "HISS": 1.58, "TASK": 0.69, "r²SCAN": 0.66}, "+2/0": {"HSE06": 1.13, "HISS": 1.49, "TASK": 0.71, "r²SCAN": 0.67}, "+1/0, which are never the lowest together in HSE06": {"HSE06": 1.04, "HISS": 1.4, "TASK": 0.73, "r²SCAN": 0.68}}, "passivated": "No deep level was found."}, "agreement_of_the_functionals": {"spread_of_the_binding_energy_at_mid-gap": "0.55 eV, or 5% of HSE06's binding energy", "all_give_the_reaction_with_the_elements_one_sign": true, "all_give_one_effect_on_the_gap": true}, "bare_at_mid-gap_in_HSE06": [{"charge": "0", "net_spin_moment_mu_B": 0, "atoms": [{"atom": "Si141", "bonds_angstrom": {"C132": 1.906, "C125": 1.908, "C129": 1.92, "Al197": 2.575}, "bond_angles_degrees": [78.0, 104.5, 107.2, 107.9, 125.0, 126.5], "iao_charge": 0.64, "iao_charge_in_the_clean_stack": 1.28}, {"atom": "Al197", "bonds_angstrom": {"O159": 1.764, "O211": 1.834, "O162": 1.881, "Si141": 2.575}, "bond_angles_degrees": [94.6, 96.9, 97.9, 106.9, 115.1, 138.0], "iao_charge": 1.05, "iao_charge_in_the_clean_stack": 1.3}, {"atom": "O152", "bonds_angstrom": {"Si137": 1.614, "Al268": 1.787}, "bond_angles_degrees": [132.4], "iao_charge": -0.92, "iao_charge_in_the_clean_stack": -0.85}, {"atom": "O159", "bonds_angstrom": {"Si144": 1.633, "Al197": 1.764}, "bond_angles_degrees": [114.4], "iao_charge": -0.9, "iao_charge_in_the_clean_stack": -0.86}, {"atom": "Al221", "bonds_angstrom": {"O223": 1.836, "O238": 1.851, "O154": 1.853, "O199": 1.952, "O155": 1.998}, "iao_charge": 1.3, "iao_charge_in_the_clean_stack": 1.28}, {"atom": "O238", "bonds_angstrom": {"Al281": 1.825, "Al273": 1.832, "Al221": 1.851}, "bond_angles_degrees": [105.1, 115.9, 123.5], "iao_charge": -0.88, "iao_charge_in_the_clean_stack": -0.85}], "distances_across_the_defect_angstrom": {"Si141–Al197": 2.57}, "new_bonds_angstrom": {"Si141–Al197": 2.57, "O162–Al197": 1.88}, "broken_bonds_angstrom": {"O152–Al197": 3.65, "O159–Al221": 2.75, "Al197–O238": 3.37}, "largest_move_of_a_host_atom_angstrom": {"within 5 Å": 1.68, "beyond": 0.35}, "localised_orbitals": [{"eV": -0.16, "spin": "both", "filling": 1.0, "share_on_the_near_atoms": 0.72, "largest_shares": {"Si141": 0.25, "Al197": 0.17, "C132": 0.1, "C125": 0.04}}], "included_correction_for_periodic_images_eV": 0.0}], "passivated_in_HSE06": [{"charge": "0", "net_spin_moment_mu_B": 0, "atoms": [{"atom": "F286", "bonds_angstrom": {"Al197": 1.75, "Al281": 1.977}, "bond_angles_degrees": [96.2], "iao_charge": -0.52}, {"atom": "F287", "bonds_angstrom": {"Si141": 1.683}, "iao_charge": -0.47}, {"atom": "Si141", "bonds_angstrom": {"F287": 1.683, "C132": 1.838, "C125": 1.839, "C129": 1.848}, "bond_angles_degrees": [101.3, 107.3, 108.9, 111.4, 113.2, 114.0], "iao_charge": 1.32, "iao_charge_in_the_clean_stack": 1.28}, {"atom": "Al197", "bonds_angstrom": {"O159": 1.715, "F286": 1.75, "O211": 1.818, "O162": 1.823}, "bond_angles_degrees": [81.5, 92.3, 102.4, 106.0, 122.6, 131.2], "iao_charge": 1.39, "iao_charge_in_the_clean_stack": 1.3}, {"atom": "O152", "bonds_angstrom": {"Si137": 1.608, "Al268": 1.78}, "bond_angles_degrees": [133.8], "iao_charge": -0.91, "iao_charge_in_the_clean_stack": -0.85}, {"atom": "O154", "bonds_angstrom": {"Si139": 1.631, "Al221": 1.799}, "bond_angles_degrees": [134.1], "iao_charge": -0.88, "iao_charge_in_the_clean_stack": -0.85}, {"atom": "Al274", "bonds_angstrom": {"O199": 1.785, "O189": 1.822, "O257": 1.823, "O153": 1.828}, "bond_angles_degrees": [83.8, 95.9, 103.1, 103.9, 105.6, 150.3], "iao_charge": 1.37, "iao_charge_in_the_clean_stack": 1.34}, {"atom": "O159", "bonds_angstrom": {"Si144": 1.598, "Al197": 1.715}, "bond_angles_degrees": [132.5], "iao_charge": -0.92, "iao_charge_in_the_clean_stack": -0.86}], "distances_across_the_defect_angstrom": {"Si141–Al197": 3.43}, "new_bonds_angstrom": {"Si141–F287": 1.68, "O162–Al197": 1.82, "Al197–F286": 1.75, "Al281–F286": 1.98}, "broken_bonds_angstrom": {"O152–Al197": 4.01, "O154–Al274": 2.45, "O159–Al221": 2.86, "Al197–O238": 3.09}, "largest_move_of_a_host_atom_angstrom": {"within 5 Å": 1.87, "beyond": 0.22}, "included_correction_for_periodic_images_eV": -0.01, "near_atoms_angstrom": {"Al197": [-0.1, -0.89, 0.27], "F287": [0.47, 0.97, -0.76], "O211": [-0.1, 0.07, 1.82], "O159": [-1.48, -1.0, -0.74], "O162": [1.24, -1.75, -0.6], "F286": [-0.71, -2.13, 1.35], "Si141": [0.48, 1.14, -2.43], "C132": [0.07, -0.57, -2.97], "Si144": [-1.64, -1.04, -2.33], "O285": [2.05, 1.87, 1.39], "Al281": [-1.63, -0.9, 2.59], "O278": [-0.63, 2.85, 1.43], "O238": [-2.97, -0.52, 1.35], "O152": [-2.38, 2.28, -0.64], "Al248": [1.02, 3.29, 0.63], "C125": [-0.76, 2.4, -2.91], "Si137": [-2.48, 1.96, -2.21], "C129": [2.19, 1.66, -2.92], "O157": [-0.23, 4.04, -0.63], "Al268": [-1.81, 3.68, 0.3], "H158": [-0.79, -4.0, -0.81], "Al221": [-3.77, -2.02, 0.63], "O196": [-1.04, -2.46, 3.74], "O199": [-2.89, -3.45, 1.6], "O154": [-3.76, -3.3, -0.63], "Al185": [-2.69, -3.25, 3.36], "Si139": [-3.79, -3.28, -2.26], "O257": [-1.98, 5.09, 1.55], "O153": [-3.15, 4.91, -0.58], "Al274": [-2.96, -5.08, 0.86], "O189": [-4.67, 5.17, 1.85]}}], "higher_forms_with_the_passivant": {"charge 0": {"r²SCAN": [{"eV_higher": 0.57, "net_spin_moment_mu_B": 0, "new_bonds_angstrom": {"Si141–F287": 1.69, "O211–Al253": 1.92, "Al281–F286": 1.72}}, {"eV_higher": 0.95, "net_spin_moment_mu_B": 0, "new_bonds_angstrom": {"Si141–F287": 1.7, "Al197–O278": 2.08, "Al197–F287": 2.19, "Al221–F286": 1.81, "Al222–O242": 2.27, "O238–Al253": 2.17, "Al281–F286": 1.81}, "broken_bonds_angstrom": {"O159–Al221": 3.13, "Al221–O238": 3.31}}, {"eV_higher": 1.21, "net_spin_moment_mu_B": 0, "new_bonds_angstrom": {"Si141–F287": 1.66, "Al197–F286": 1.68, "O211–Al253": 1.91, "Al234–O242": 2.22, "Al248–F287": 2.13}, "broken_bonds_angstrom": {"O152–Al268": 2.62}}, {"eV_higher": 1.49, "net_spin_moment_mu_B": 0, "new_bonds_angstrom": {"Si141–F287": 1.69, "Al197–O278": 1.9, "Al197–F286": 1.66, "O211–Al253": 2.03, "Al248–F287": 1.99}, "broken_bonds_angstrom": {"O159–Al197": 2.74, "Al248–O278": 2.47}}, {"eV_higher": 1.64, "net_spin_moment_mu_B": 0, "new_bonds_angstrom": {"Si141–F286": 1.64, "Al197–F287": 1.95, "O211–Al253": 2.09, "Al273–F287": 1.8}, "broken_bonds_angstrom": {"O159–Al221": 2.67}}]}}, "run_times": ["r²SCAN relaxation in our DFT code, 14 runs (284 to 285 atoms): 49 to 524 s each on 16 vCPUs (AMD EPYC, AMD EPYC 9755, AMD EPYC 9R45, Intel Xeon, Intel Xeon 6975P-C).", "search of the defect's forms with the learned potential PET-MAD, 6 runs (284 to 286 atoms): 377 to 1,040 s each on 16 vCPUs (AMD EPYC, Intel Xeon).", "r²SCAN single point with a search for lower states in our DFT code, 4 runs (284 to 285 atoms): 80 to 444 s each on 16 vCPUs (AMD EPYC, Intel Xeon).", "r²SCAN rough single points on the proposed forms in our DFT code, 18 runs (284 to 286 atoms): 72 to 200 s each on 16 vCPUs (AMD EPYC, AMD EPYC 9755, Intel Xeon, Intel Xeon 6975P-C, Intel Xeon Platinum 8488C).", "relaxations with a learned potential, and not DFT, 10 runs (284 to 286 atoms): 6 to 16 s each on one shared H100.", "r²SCAN relaxation in our DFT code, 28 runs (284 to 286 atoms): 11 to 31 s each on one H100.", "HSE06 relaxation in our DFT code (285 atoms): 221 s on 16 vCPUs (AMD EPYC).", "HSE06 single point with a search for lower states in our DFT code (285 atoms): 33 s on one H200.", "HSE06 relaxation in our DFT code, 8 runs (284 to 286 atoms): 13 to 32 s each on one H100.", "HSE06 single point with a search for lower states in our DFT code, 5 runs (284 to 286 atoms): 29 to 38 s each on one H100.", "HISS single point with a search for lower states in our DFT code, 4 runs (284 to 286 atoms): 43 to 79 s each on one H100.", "HISS single point with a search for lower states in our DFT code (285 atoms): 75 s on one H200.", "TASK single point with a search for lower states in our DFT code, 3 runs (284 atoms): 11 to 13 s each on one H100.", "TASK single point with a search for lower states in our DFT code (285 atoms): 85 s on 16 vCPUs (AMD EPYC).", "r²SCAN single point with a search for lower states in our DFT code, 3 runs (286 atoms): 11 to 14 s each on one H100."]}